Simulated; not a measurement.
{"material": "amorphous SiO₂/largely crystalline HfO₂ with an oxide layer of 75% Mo and 25% In", "family": "dipole layers between amorphous silica and largely crystalline hafnia", "design": {"dopant": "Mo", "codopant": "In", "share": 25}, "added_cations_1e14_per_cm2": {"In": 1.81, "Mo": 5.44}, "method": "Learned potentials made this structure. NEP89 quenched the two films, and PET-MAD relaxed them, and then, with every mass set to 25 u, melted the middle of the stack at 5000 K, held it at 3200 K for 4.5 ps, cooled it to 1400 K in 9 ps and then to 100 K, and relaxed it. r²SCAN at 500 eV (PAW, Γ point, dipole correction) then relaxed it for up to 12 steps, towards 0.12 eV/Å. Atoms tagged 0 stayed where the potentials put them, and those tagged 2 moved as one body. The undoped stacks' and crystalline oxides' values were calculated beforehand in the DFT code, with the same PAW files. A threshold shift is the vacuum step of a blank, which is the same stack with a layer of HfO₂, less this stack's.", "check_against_measurements": "This method missed its check: for six elements, differences between mean shifts were 0.32 V off, where 0.25 was allowed and predicting no change gives 0.44. That supports a large change's direction, and not its size. The other quantities are unchecked. No measured shift was compared for In. No measured shift was compared for Mo.", "limits": "There is no silicon channel, gate metal or fixed charge, and the layer was put at the interface by hand. The potentials have no explicit long-range electrostatics. PET-MAD's energies favour large dipoles more than r²SCAN's do, so it probably exaggerates differences between layers. The slab's free faces can set its gap. The melt's height is fixed by an assumed volume for each oxide, which the added thickness mostly repeats.", "note": "This is one small glass. Its step scatters from glass to glass by 0.6 to 1.2 V, depending on the layer, so only the mean of many is a prediction. A state's shares are as the DFT code divides it among the atoms, and another division would give other shares.", "zero_of_the_shifts": "The blank only adds HfO₂ to HfO₂, which should shift nothing, yet its vacuum step lies 0.26 ± 0.05 V from that of the stack with no layer, for an unknown cause. So the zero of these shifts is unsure by about that much, and those from the blank were mostly more negative than the measured ones.", "threshold_shift_of_all_cells_V": {"mean": -0.289, "standard_error": 0.073, "cells": 125, "mean_from_the_stack_with_no_layer": -0.028}, "r2SCAN": {"vacuum_step_hafnia_less_silica_eV": -2.036, "slab_gap_eV": 2.261, "highest_filled_state_shares": {"O": 0.95, "Si": 0.03, "Hf": 0.0, "Mo": 0.01, "In": 0.0}, "lowest_empty_state_shares": {"O": 0.39, "Si": 0.0, "Hf": 0.02, "Mo": 0.58, "In": 0.01}, "threshold_shift_V": 0.511, "largest_force_left_eV_per_angstrom": 0.099, "dopants": {"In": {"effective_coordination_number": 4.71, "oxygen_bond_angstrom": 2.1, "share_of_its_oxygens_on_Si": 0.1, "share_of_its_oxygens_on_Hf": 0.6}, "Mo": {"effective_coordination_number": 4.04, "oxygen_bond_angstrom": 1.799, "share_of_its_oxygens_on_Si": 0.15, "share_of_its_oxygens_on_Hf": 0.54}}, "Si_O_Si_bridges": 45, "oxygens_on_one_Si": 6, "O_O_bonds": 0}, "structure_from_the_learned_potentials": {"cell_angstrom": [10.5, 10.5, 30.0], "elements": "O Si Si O O O Si O O O O Si O Si Si O Si Si O O O Si Si O O O O O O O O O Si O O O Si Si O O O Si O O O O Si O Si O Si O O O O Si O O Si Si O O Si Si O O Si O Si O O O Hf O O Hf O O Hf O O O Hf Hf Hf O O Hf O O Hf O O Hf O O O Hf O O O O O O Hf Hf O O O O O O O O O O O Hf Hf O O O O O O Hf Hf O O Hf O O Hf Hf Hf O O O O Hf O Hf Hf Hf O O O Mo O O O O Mo O O O O In O In O Mo O Mo Mo O O Mo O O O O O", "tags": "11011110011110101111101110110111100101000000001100000110011111001001000012212211222112212211122211111112211121121222122111212212221122222111122111111111111111111111111111111", "positions_angstrom": [[2.284, 3.515, 11.972], [2.124, 8.617, 9.162], [0.545, 3.571, 8.668], [0.159, 2.2, 12.037], [10.357, 4.474, 9.807], [8.026, 2.607, 11.637], [4.15, 1.006, 11.625], [4.433, 6.752, 5.081], [5.133, 9.379, 5.577], [8.837, 9.156, 10.375], [4.922, 5.623, 9.299], [9.668, 5.689, 10.59], [8.824, 0.297, 12.464], [8.955, 9.348, 6.718], [5.687, 8.996, 11.708], [5.259, 4.156, 5.137], [0.572, 7.364, 12.736], [8.685, 9.253, 11.993], [2.12, 7.88, 12.576], [4.798, 1.071, 10.124], [8.521, 5.177, 11.619], [8.358, 6.497, 7.971], [3.524, 7.083, 12.878], [5.982, 4.391, 12.007], [3.713, 6.792, 14.432], [4.256, 7.725, 7.518], [8.964, 6.604, 9.454], [0.291, 6.457, 11.423], [6.817, 6.023, 7.895], [4.856, 10.247, 12.342], [9.868, 8.458, 12.756], [4.804, 7.745, 12.153], [4.876, 10.247, 9.198], [9.848, 2.943, 7.694], [9.446, 10.3, 7.932], [5.828, 8.7, 15.616], [4.066, 5.213, 5.515], [1.558, 2.283, 11.219], [5.896, 3.523, 7.547], [5.955, 1.586, 5.622], [10.474, 4.151, 5.404], [6.244, 3.152, 6.002], [1.408, 8.662, 7.755], [2.59, 8.597, 5.514], [10.284, 9.016, 5.792], [8.441, 7.936, 7.292], [7.393, 4.054, 11.304], [1.412, 2.531, 9.578], [6.064, 0.06, 6.236], [7.864, 3.404, 5.815], [1.165, 8.214, 6.222], [2.559, 4.74, 5.068], [1.379, 4.453, 7.571], [9.643, 1.044, 10.077], [2.521, 0.982, 11.467], [1.242, 4.994, 6.019], [0.971, 6.608, 6.05], [2.666, 7.024, 9.269], [9.254, 1.565, 11.57], [9.887, 10.045, 9.501], [5.785, 9.189, 10.074], [7.11, 4.094, 9.704], [9.262, 3.897, 6.479], [3.867, 6.323, 8.308], [3.368, 9.637, 9.212], [5.434, 0.229, 7.735], [4.122, 8.143, 5.92], [0.848, 9.354, 9.943], [6.134, 4.733, 8.609], [9.126, 5.378, 7.121], [7.634, 10.082, 6.078], [3.843, 5.244, 7.114], [1.927, 8.362, 20.956], [5.5, 7.636, 23.116], [5.499, 10.359, 22.922], [0.141, 5.942, 19.333], [9.0, 7.635, 23.114], [7.252, 5.149, 24.877], [0.169, 5.584, 15.772], [3.501, 5.677, 12.045], [9.002, 10.359, 22.923], [0.249, 2.708, 24.927], [9.0, 3.856, 24.504], [0.398, 0.693, 19.435], [3.782, 0.469, 19.562], [3.749, 5.15, 24.877], [8.998, 2.385, 23.114], [7.176, 6.29, 19.178], [3.749, 7.958, 24.929], [7.249, 2.708, 24.932], [9.046, 8.423, 21.151], [7.509, 8.162, 17.849], [7.0, 0.403, 17.42], [9.001, 9.105, 24.506], [0.25, 7.958, 24.929], [0.251, 10.4, 24.88], [5.323, 1.963, 19.268], [1.957, 3.05, 21.047], [8.753, 9.176, 15.741], [7.006, 1.873, 21.24], [7.533, 9.606, 20.722], [3.614, 4.213, 20.821], [0.204, 4.684, 17.697], [0.249, 5.15, 24.877], [2.001, 3.855, 24.504], [7.06, 0.76, 19.553], [0.273, 6.966, 21.312], [3.704, 6.916, 21.304], [7.25, 10.398, 24.88], [6.439, 5.836, 17.245], [2.946, 4.424, 18.236], [9.002, 5.109, 22.92], [0.483, 1.58, 21.246], [2.001, 10.358, 22.922], [5.5, 5.11, 22.921], [5.5, 2.385, 23.117], [3.645, 9.444, 20.995], [5.5, 3.856, 24.504], [7.249, 6.521, 23.404], [1.968, 9.738, 19.115], [3.128, 2.05, 16.76], [8.972, 1.426, 19.252], [2.001, 2.384, 23.114], [0.273, 7.212, 17.317], [3.75, 2.709, 24.93], [3.75, 1.269, 23.405], [5.393, 3.122, 20.912], [7.25, 7.957, 24.931], [1.999, 5.109, 22.921], [2.0, 9.105, 24.505], [3.628, 6.974, 17.395], [7.246, 7.076, 21.231], [0.249, 6.52, 23.403], [5.501, 9.106, 24.506], [0.248, 1.27, 23.404], [2.0, 7.636, 23.113], [3.75, 10.399, 24.88], [9.153, 7.42, 19.362], [3.806, 1.669, 21.328], [3.925, 5.804, 19.554], [2.198, 1.89, 19.358], [7.249, 1.27, 23.406], [3.749, 6.521, 23.403], [5.536, 8.522, 20.97], [8.746, 6.4, 16.31], [2.032, 7.129, 19.317], [7.606, 3.41, 16.974], [7.658, 4.861, 15.934], [9.194, 4.373, 15.051], [6.361, 5.077, 14.798], [0.502, 6.557, 14.13], [6.854, 0.613, 14.661], [2.67, 8.549, 17.616], [9.9, 9.699, 18.117], [0.46, 2.084, 17.659], [5.346, 7.317, 19.4], [1.9, 8.889, 16.168], [9.255, 3.234, 18.311], [8.687, 4.957, 19.318], [5.098, 6.749, 15.865], [0.175, 9.505, 20.767], [9.203, 8.296, 17.331], [0.746, 4.357, 20.316], [2.0, 3.201, 17.259], [7.02, 9.993, 15.891], [5.83, 4.822, 19.81], [3.926, 9.766, 17.642], [4.112, 3.984, 11.706], [1.651, 4.101, 15.727], [4.53, 2.316, 12.506], [4.066, 3.56, 10.093], [5.516, 9.964, 19.57], [7.172, 8.771, 12.335]]}, "structure_after_r2SCAN": {"cell_angstrom": [10.5, 10.5, 30.0], "elements": "O Si Si O O O Si O O O O Si O Si Si O Si Si O O O Si Si O O O O O O O O O Si O O O Si Si O O O Si O O O O Si O Si O Si O O O O Si O O Si Si O O Si Si O O Si O Si O O O Hf O O Hf O O Hf O O O Hf Hf Hf O O Hf O O Hf O O Hf O O O Hf O O O O O O Hf Hf O O O O O O O O O O O Hf Hf O O O O O O Hf Hf O O Hf O O Hf Hf Hf O O O O Hf O Hf Hf Hf O O O Mo O O O O Mo O O O O In O In O Mo O Mo Mo O O Mo O O O O O", "tags": "11011110011110101111101110110111100101000000001100000110011111001001000012212211222112212211122211111112211121121222122111212212221122222111122111111111111111111111111111111", "positions_angstrom": [[2.297, 3.528, 11.958], [2.125, 8.616, 9.159], [0.545, 3.571, 8.668], [0.167, 2.22, 12.03], [10.349, 4.461, 9.815], [8.035, 2.615, 11.623], [4.147, 1.004, 11.621], [4.433, 6.752, 5.081], [5.133, 9.379, 5.577], [8.827, 9.175, 10.36], [4.92, 5.619, 9.298], [9.664, 5.687, 10.581], [8.833, 0.318, 12.451], [8.955, 9.348, 6.718], [5.69, 9.003, 11.693], [5.259, 4.156, 5.137], [0.57, 7.404, 12.69], [8.679, 9.28, 11.972], [2.113, 7.91, 12.498], [4.803, 1.069, 10.129], [8.523, 5.183, 11.621], [8.358, 6.497, 7.971], [3.507, 7.115, 12.844], [6.002, 4.38, 12.033], [3.614, 6.924, 14.426], [4.256, 7.725, 7.518], [8.967, 6.609, 9.454], [0.288, 6.46, 11.413], [6.817, 6.023, 7.895], [4.858, 10.247, 12.338], [9.866, 8.488, 12.73], [4.805, 7.75, 12.133], [4.877, 10.25, 9.193], [9.848, 2.943, 7.694], [9.446, 10.3, 7.932], [5.673, 8.854, 15.573], [4.066, 5.213, 5.515], [1.567, 2.298, 11.212], [5.896, 3.523, 7.547], [5.955, 1.586, 5.622], [10.474, 4.151, 5.404], [6.244, 3.152, 6.002], [1.408, 8.662, 7.755], [2.59, 8.597, 5.514], [10.284, 9.016, 5.792], [8.441, 7.936, 7.292], [7.398, 4.06, 11.298], [1.426, 2.541, 9.577], [6.064, 0.06, 6.236], [7.864, 3.404, 5.815], [1.165, 8.214, 6.222], [2.559, 4.74, 5.068], [1.379, 4.453, 7.571], [9.66, 1.053, 10.068], [2.52, 0.99, 11.47], [1.242, 4.994, 6.019], [0.971, 6.608, 6.05], [2.667, 7.023, 9.271], [9.267, 1.583, 11.552], [9.896, 10.05, 9.494], [5.794, 9.196, 10.067], [7.112, 4.103, 9.706], [9.262, 3.897, 6.479], [3.867, 6.323, 8.308], [3.371, 9.638, 9.219], [5.434, 0.229, 7.735], [4.122, 8.143, 5.92], [0.847, 9.352, 9.943], [6.134, 4.733, 8.609], [9.126, 5.378, 7.121], [7.634, 10.082, 6.078], [3.843, 5.244, 7.114], [1.73, 8.426, 20.915], [5.301, 7.686, 23.066], [5.3, 10.409, 22.873], [-0.04, 6.006, 19.271], [8.801, 7.686, 23.065], [7.053, 5.2, 24.828], [0.02, 5.677, 15.718], [3.529, 5.668, 12.108], [8.803, 10.409, 22.873], [0.05, 2.759, 24.878], [8.801, 3.907, 24.454], [0.203, 0.772, 19.392], [3.589, 0.53, 19.505], [3.55, 5.2, 24.828], [8.799, 2.435, 23.065], [6.991, 6.357, 19.126], [3.55, 8.008, 24.88], [7.05, 2.758, 24.883], [8.857, 8.476, 21.101], [7.342, 8.265, 17.817], [6.85, 0.509, 17.379], [8.802, 9.156, 24.456], [0.051, 8.008, 24.879], [0.052, 10.45, 24.83], [5.132, 2.036, 19.219], [1.767, 3.11, 20.998], [8.609, 9.271, 15.699], [6.812, 1.934, 21.196], [7.36, 9.67, 20.656], [3.427, 4.273, 20.77], [0.015, 4.756, 17.632], [0.05, 5.2, 24.828], [1.801, 3.906, 24.454], [6.875, 0.833, 19.504], [0.076, 7.027, 21.268], [3.51, 6.967, 21.261], [7.051, 10.449, 24.83], [6.267, 5.922, 17.204], [2.728, 4.503, 18.207], [8.802, 5.16, 22.87], [0.285, 1.651, 21.203], [1.802, 10.409, 22.873], [5.301, 5.16, 22.872], [5.301, 2.435, 23.067], [3.45, 9.499, 20.939], [5.301, 3.906, 24.455], [7.05, 6.571, 23.354], [1.77, 9.794, 19.072], [2.97, 2.139, 16.741], [8.787, 1.511, 19.211], [1.801, 2.434, 23.065], [0.134, 7.311, 17.297], [3.551, 2.759, 24.88], [3.55, 1.32, 23.356], [5.198, 3.182, 20.861], [7.051, 8.008, 24.882], [1.8, 5.16, 22.871], [1.801, 9.156, 24.455], [3.443, 7.059, 17.36], [7.056, 7.146, 21.186], [0.05, 6.57, 23.353], [5.302, 9.156, 24.456], [0.049, 1.32, 23.355], [1.8, 7.686, 23.063], [3.551, 10.45, 24.831], [8.979, 7.483, 19.304], [3.611, 1.728, 21.282], [3.734, 5.871, 19.51], [2.003, 1.954, 19.311], [7.05, 1.32, 23.356], [3.55, 6.571, 23.354], [5.348, 8.589, 20.923], [8.594, 6.489, 16.314], [1.849, 7.189, 19.283], [7.442, 3.517, 16.878], [7.492, 4.977, 15.854], [9.026, 4.524, 14.955], [6.2, 5.218, 14.732], [0.482, 6.638, 14.114], [6.764, 0.749, 14.627], [2.473, 8.624, 17.558], [9.731, 9.773, 18.084], [0.279, 2.16, 17.608], [5.16, 7.391, 19.351], [1.753, 8.986, 16.093], [9.065, 3.306, 18.223], [8.496, 5.023, 19.259], [4.969, 6.894, 15.86], [-0.023, 9.569, 20.724], [9.037, 8.373, 17.292], [0.564, 4.419, 20.256], [1.816, 3.273, 17.206], [6.898, 10.11, 15.841], [5.645, 4.893, 19.767], [3.724, 9.852, 17.612], [4.136, 3.973, 11.73], [1.486, 4.183, 15.68], [4.519, 2.302, 12.524], [4.124, 3.544, 10.119], [5.328, 10.046, 19.546], [7.171, 8.798, 12.336]]}, "run_times": ["melt and quench of 2 cells with the learned potential PET-MAD, 64 runs (173 atoms): 3,303 to 6,552 s each on 4 vCPUs (AMD EPYC).", "r²SCAN relaxation, 128 runs (173 atoms): 122 to 1,024 s each on 16 vCPUs (AMD EPYC, Intel Xeon).", "HSE06 single point, 3 runs (173 atoms): 577 to 1,211 s each on 16 vCPUs (AMD EPYC, Intel Xeon)."]}